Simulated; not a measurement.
{"material": "amorphous Si₈₈Mg₁₂ oxynitride with 59% N", "nominal_atomic_percent": {"Mg": 4.89, "N": 34.94, "O": 24.28, "Si": 35.89}, "how_its_cells_were_made": "The learned potential PET-MAD-S 1.6 cooled 6 melts of about 102 atoms (starting temperature 3700 to 4100 K) at 81 to 91 K/ps, with its pressure corrected to DFT's, to 45% of their starting temperature, and then to 300 K in a few ps. VASP, in r²SCAN+rVV10 without spin, then relaxed each glass's atoms and volume at 0 K. Springs kept the hot anions from pairing. So fast a quench leaves more disorder than a real glass has, and the composition may really crystallise or unmix.", "cell": "Number 6 of 6. One cell's values scatter about the glass's.", "atoms_in_the_cell": {"Mg": 5, "N": 36, "O": 25, "Si": 37}, "structure": {"method": "A learned potential's quench, last relaxed in r²SCAN+rVV10 by our DFT code.", "cubic_cell_side_angstrom": 10.502, "positions_angstrom": {"Mg": [[4.71, 9.74, 0.19], [4.58, 6.02, 1.44], [1.3, 0.08, 9.68], [2.34, 8.49, 1.53], [9.55, 7.07, 6.99]], "N": [[6.54, 10.31, 8.88], [6.54, 7.49, 8.55], [10.26, 0.38, 6.3], [6.0, 4.85, 7.72], [8.54, 5.33, 6.63], [9.73, 1.77, 2.66], [2.13, 1.76, 7.49], [8.16, 8.71, 7.21], [3.1, 7.55, 5.02], [1.63, 3.28, 10.05], [7.62, 3.67, 2.13], [3.52, 1.98, 4.71], [5.25, 9.12, 6.62], [9.8, 4.37, 8.96], [8.7, 9.04, 10.12], [6.51, 9.31, 1.29], [2.69, 10.14, 5.89], [8.29, 2.6, 4.68], [9.23, 5.87, 1.14], [7.31, 0.52, 6.31], [0.2, 3.42, 6.59], [6.55, 4.71, 4.5], [6.52, 6.38, 2.23], [10.42, 1.52, 8.88], [7.35, 5.31, 10.2], [4.71, 1.36, 7.3], [3.86, 3.65, 8.64], [9.3, 9.68, 2.16], [0.6, 9.79, 3.84], [0.85, 8.71, 9.0], [3.27, 1.14, 10.17], [6.3, 6.69, 5.76], [7.84, 1.09, 0.6], [1.42, 0.14, 1.35], [2.25, 4.62, 4.52], [2.43, 2.72, 2.21]], "O": [[1.93, 6.83, 2.73], [4.07, 0.68, 2.16], [4.37, 5.8, 3.44], [2.27, 6.16, 9.42], [6.23, 2.99, 6.34], [4.33, 7.99, 1.68], [8.46, 2.64, 7.44], [0.91, 4.92, 1.71], [5.78, 8.0, 3.83], [3.37, 4.69, 0.73], [9.96, 7.19, 3.3], [8.72, 9.07, 4.8], [4.76, 10.16, 4.32], [0.65, 8.4, 6.08], [0.51, 7.63, 0.85], [0.94, 2.25, 4.44], [4.81, 5.96, 9.87], [9.54, 6.85, 9.11], [6.31, 2.54, 9.15], [10.16, 4.4, 4.19], [2.82, 7.63, 7.54], [5.94, 2.03, 3.48], [9.63, 3.09, 0.53], [0.92, 6.04, 6.24], [3.2, 8.65, 10.07]], "Si": [[0.76, 4.57, 5.43], [8.06, 9.84, 1.03], [0.13, 0.28, 2.46], [9.89, 2.76, 4.06], [2.37, 2.95, 3.92], [6.88, 5.13, 6.21], [2.8, 2.35, 9.05], [7.58, 8.83, 8.86], [2.88, 6.19, 3.92], [10.16, 8.12, 9.98], [2.75, 1.23, 1.31], [7.02, 1.24, 9.66], [7.63, 5.33, 1.44], [3.29, 1.24, 6.34], [6.45, 7.91, 6.84], [5.88, 8.09, 2.21], [4.61, 1.12, 3.67], [6.99, 3.3, 3.7], [6.24, 5.88, 9.05], [5.85, 0.12, 7.21], [1.97, 3.91, 1.1], [9.31, 4.07, 7.38], [10.48, 2.98, 9.68], [8.61, 2.39, 1.51], [1.01, 9.94, 5.49], [4.03, 9.1, 5.35], [1.92, 7.38, 6.24], [5.97, 6.3, 4.04], [9.05, 5.51, 9.96], [0.19, 6.39, 1.99], [3.46, 5.05, 9.58], [2.28, 7.81, 9.07], [9.71, 8.77, 3.55], [7.61, 2.16, 6.15], [5.39, 3.19, 7.84], [8.69, 10.0, 6.17], [0.4, 1.75, 7.27]]}}, "density": {"method": "The volume that VASP's r²SCAN+rVV10 gave after the learned potential's quench.", "known_error": "It was 4% from the measured density (root mean square) in 45 oxide glasses and dense films.", "g_per_cm3": 2.96}, "thermal_conductivity": {"method": "Calculated by the harmonic theory of Allen and Feldman, in r²SCAN+rVV10 without spin, by our plane-wave PAW DFT code. That relaxed the cell's atoms again at its volume, to 0.003 eV/Å, and found its force constants by perturbation theory, at 500 eV and Γ. They were interpolated to 4×4×4 wavevectors, with the long-ranged forces of the Born charges. A mode's diffusivity sums its couplings to the others by the heat flux, and we gave that sum's delta function a Gaussian's standard deviation of 1.6 meV, which is four spacings of the lower half of the modes. The modes have Bose–Einstein statistics, and the structure is frozen at every temperature. Anharmonicity, the long free paths of sound waves, any electrons' heat and a film's interfaces are left out.", "known_error": "It usually reads low, and it failed its check on films. For about 55 bulk oxide glasses at room temperature, it gave a median 0.8 of the measured value, and 0.65 to 1.1 for eight in ten. About a quarter of those were measured as diffusivities, which we multiplied by our own heat capacities. For 19 oxide and nitride films the median was 0.8 too, but that range was 0.5 to 1.6, and it predicted the changes between one laboratory's films no better than assuming none. In–Zn and In–Ga–Zn oxides read 0.45 to 0.75, and no oxide of Hf or Zr could be checked. Other temperatures are nearly unchecked, and the cold values can be much lower still, as Si₃N₄'s was at 100 K.", "cautions": ["Some of these results are doubtful; see the notes after them."], "at_300_k_w_per_m_k": 1.37, "along_x_y_and_z_at_300_k_w_per_m_k": [1.38, 1.37, 1.38], "by_temperature_w_per_m_k": {"100 K": 0.538, "150 K": 0.844, "200 K": 1.08, "250 K": 1.25, "300 K": 1.37, "400 K": 1.55, "500 K": 1.65, "600 K": 1.71}, "notes_on_the_results": {"cautions": ["In this cell, some interpolated modes away from Γ are imaginary, and are left out.", "In this cell, halving or doubling the Gaussian changes the value at 100 K by 15%."]}}, "dielectric_response": {"method": "Perturbation theory in r²SCAN+rVV10 by our DFT code, on a shifted 2×2×2 mesh, with the ions' part from the harmonic modes at Γ. One soft mode can dominate that part in a cell.", "known_error": "These weren't themselves checked against measurements. In 356 oxide cells both constants were a median 2% above those of a method in VASP, whose static constant erred by about 25% against measured oxides. That one was 1.6 to 1.8 times too high for five of nine films with much La or Zr, and only 0.4 to 0.6 of the four highest measured constants, those of Nb₂O₅, SrTa₂O₆, LaLuO₃ and a bismuth borate.", "electronic_dielectric_constant": 3.46, "static_dielectric_constant": 10.0, "mean_born_charges_e": {"Mg": 2.16, "N": -2.32, "O": -1.96, "Si": 3.29}}, "run_times": ["r²SCAN+rVV10 relaxation, perturbation theory with a field and Allen–Feldman sums in our DFT code (103 atoms): 300 s on 16 vCPUs (AMD EPYC)."]}